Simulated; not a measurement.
{"formula": "TiAl3", "space_group": "Pm-3m", "property": "dilute substitutional solute", "of": {"solute": "Si"}, "method": {"name": "r²SCAN supercell, relaxed in a fixed cell and corrected for its strain", "program": "dft", "known_error": "In pure non-magnetic metals, plain r²SCAN missed 22 measured heats of solution by 0.13 eV on average and up to 0.5, 32 changes of volume by 0.6 Å³ and up to 3.8, with transition metals' the worst, and 18 bindings with a vacancy by 0.07 eV and up to 0.2, and all three heats at saturation were 0.3 to 0.7 eV too high; no compound was checked."}, "notes": ["One atom of Si took the place of one of Al or Ti in a supercell of 48 atoms that repeats every 9.7 Å, and the atoms were relaxed in the fixed cell. Each of two unlike sites was calculated."], "caution": "The crystal's structure or ground state is in some doubt; see the notes after the results.", "structure": {"cell": {"a": 3.956}, "sites": [["Ti", "1a", 0, 0, 0], ["Al", "3c", 0, 0.5, 0.5]], "relaxed_in": "r²SCAN", "starting_structure": "a calculated one from the Materials Cloud three-dimensional crystals database, as copied in the data set Massive Atomic Diversity"}, "values": {"replaces": "Al", "heat_of_solution_from_its_element_eV": 0.34, "chemical_potential_of_the_replaced_atom_for_that_heat_from_its_element_eV": -0.22, "heat_of_solution_at_saturation_eV": 0.82, "change_of_volume_Å3_per_solute_atom": -3.0, "strongest_binding_with_a_neighbouring_vacancy_that_is_not_rare_at_that_chemical_potential_eV": 0.1, "that_vacancy_is_of": "Ti"}, "ground_state": {"method": "r²SCAN", "program": "dft", "energy_above_hull_meV_per_atom": 33, "magnetic_order": "none"}, "notes_on_the_results": {"notes": ["Its heat of solution on Al is 0.34 eV, counted from Si (space group Fd-3m). That is for the growth of the host that favours the solute most, with a chemical potential, counted from the element at 0 K, of −0.22 eV for Al, in equilibrium with solid Ti₃Al₇ from Alexandria. The heat would be 0.81 eV on Ti, in the growth that favours each. So those differences needn't be site preferences. The Si prefers the site of Al to that of Ti by 1.13 eV where the host is grown poorest in Al, and the site of Al to that of Ti by 0.25 eV where it is poorest in Ti. At saturation the heat on Al is 0.82 eV, with chemical potentials, counted from the elements at 0 K, of −0.26 eV for Si and 0.00 eV for Al, in equilibrium with solid Ti₂Al₅Si from our own calculations. That heat depends on how stable solid Ti₂Al₅Si really is, for which only a predicted structure was used. The higher the heat at saturation, the less dissolves.", "With the Si on Al, relaxing moves the nearest atoms: 4 Ti by 0.07 Å inwards; 8 Al by 0.01 Å outwards. The Si stays on the site, and as nearest neighbours has 4 Ti at 2.73 Å and 8 Al at 2.81 Å. By the cell's stress and the host's bulk modulus, each atom of Si would shrink the crystal by 3.0 Å³, or 19% of a mean atom's volume. This state has no moments, and no run started with one on the solute.", "On Ti the Si would change the volume by +1.2 Å³, and has 12 Al at 2.74 Å.", "Its binding energy with a vacancy of Ti at 2.80 Å is 0.10 eV, so they attract. There the Si, which is on Al, hardly moves towards the empty site or away. With other neighbours it is 0.14 eV for Al at 2.80 Å. Each is counted from the solute and the vacancy in cells of their own, with every cell corrected for its strain. A lone vacancy takes 0.19 eV on Ti and 0.85 eV on Al, in the growth for which the heat of solution is given. A kind that takes over 0.3 eV more than the cheapest is rare, and its binding doesn't count.", "No site between the atoms was calculated. Each cell was relaxed again after the Si, or a lone vacancy's neighbour, had been pushed 0.3 Å off its place, so that no symmetry could hold it. That gained no more than 0.02 eV. A lower form may still have been missed. Zero-point motion and the entropy of vibrations are left out.", "The remaining notes are on the crystal's structure and ground state.", "The crystal lies 33 meV per atom above another structure of this formula, in space group I4/mmm."]}, "run_times": {"this_property": ["Choice of a supercell: 3 s on 16 vCPUs (Intel Xeon).", "r²SCAN single point, 3 runs (4 atoms, 2,592 k-points): 10 to 18 s each on 4 vCPUs, summing to 45 s.", "r²SCAN single point, 12 runs: from 23 s (48 atoms, 3×3×3 k-mesh, spin-polarised) to 3.0 min (47 atoms, 6×6×6 k-mesh) on 16 vCPUs (AMD EPYC), summing to 14 min.", "r²SCAN relaxation in a fixed cell, 18 runs (3×3×3 k-mesh): from 16 s (48 atoms, 3 steps) to 43 s (47 atoms, 5 steps) on 16 vCPUs (AMD EPYC), summing to 8.7 min.", "Together these used 6.2 vCPU-hours.", "Its runs, timed or not, include those on the perfect crystal, but not any shared ones behind its elements' energies and its competing phases."]}}